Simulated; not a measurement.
{"formula": "Lu2Co2Al", "space_group": "Immm", "property": "plasma frequency and Fermi velocity", "method": {"name": "r²SCAN", "program": "The DFT code and BoltzTraP2 26.3.1", "known_error": "In our tests on 28 metals, its plasma frequencies missed the measured ones by 13% in the median and were mostly too high, most of all in the magnets Fe and FeSn, at 1.7 and 2.6 times the measured."}, "notes": ["BoltzTraP2 interpolated the bands from 826 irreducible k-points. The sums over the Fermi surface are at 300 K, without spin–orbit coupling. The plasma frequency is Drude's, unscreened. All electrons are taken to have one mean free path λ, which isn't calculated. Correlations that make electrons heavier are left out.", "These are the figures of the magnetic order that is given, and can change much with that order.", "The remaining notes are on the crystal's structure and ground state.", "r²SCAN can give a metal moments that are too large, or that the real one lacks, and can choose the wrong order."], "values": {"plasma_frequency_eV": 2.6, "rms_fermi_velocity_1e5_m_per_s": 2.47, "resistivity_times_mean_free_path_1e-16_ohm_m2": 19.9, "lowest_plasma_frequency_eV": 2.1, "highest_plasma_frequency_eV": 3.03, "resistivity_times_mean_free_path_along_best_axis_1e-16_ohm_m2": 15.9, "resistivity_times_mean_free_path_along_worst_axis_1e-16_ohm_m2": 25.5}, "structure": {"cell": {"a": 4.05, "b": 5.265, "c": 8.191}, "sites": [["Lu", "4i", 0, 0, 0.2941], ["Co", "4g", 0, 0.285, 0], ["Al", "2b", 0, 0.5, 0.5]], "relaxed_in": "r²SCAN", "starting_structure": "a calculated one, made by putting other elements into a structure from the Materials Project or the Crystallography Open Database and relaxing it with the learned potential PET-OMat"}, "ground_state": {"method": "r²SCAN", "program": "dft", "energy_above_hull_meV_per_atom": 0, "magnetic_order": "antiferromagnetic"}, "notes_on_the_results": {"notes": ["The plasma frequency is 3.03 eV along a, 2.58 along c and 2.10 along b, with a root mean square of 2.60. On their own k-mesh, these sums have 0.74 states per eV and atom at the Fermi level.", "The resistivity times λ is 15.9 × 10⁻¹⁶ Ω m² along a, 20.5 along c and 25.5 along b, with a harmonic mean of 19.9."]}, "run_times": {"this_property": ["r²SCAN single point with band energies, 7 runs (10 atoms, 576 k-points, spin-polarised): from 29 s (bands at 111 k-points) to 87 s (bands at 320 k-points) on 16 vCPUs (Intel Xeon), summing to 6.0 min.", "BoltzTraP2, band interpolation and Boltzmann transport, 3 runs (10 atoms, 14 bands): from 5 s (111 irreducible k-points) to 7 s (826 irreducible k-points) on 4 vCPUs (Intel Xeon), summing to 17 s.", "Together these used 98 vCPU-minutes."]}}